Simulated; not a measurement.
{"formula": "Sc4BiPTe2", "space_group": "P2/m", "property": "electric field gradients and quadrupole couplings", "method": {"name": "r²SCAN", "program": "dft", "known_error": "In our tests on 74 crystals, 83 quadrupole couplings of various elements lay typically 10% from the measured ones, and within 25% four times in five, though small ones can be far off."}, "notes": ["The gradients are for atoms at rest. Vzz is the tensor's principal value of largest size. A coupling is the size of eQVzz/h, for the isotope's tabulated quadrupole moment Q (Stone, IAEA, INDC(NDS)-0833, 2021, and for Bi arXiv:2503.19488). A site's number counts its element's sites in the structure's order. The gradients are calculated with harder PAW data than usual, which can change the gradients at elements other than Bi by about a tenth.", "Spin–orbit coupling is left out, which can move the gradients at and beside Bi and Te. In our tests it moved some heavy elements' by next to nothing, and Bi's in Bi₂Se₃ by over half."], "caution": "Some of these results are doubtful; see the notes after them.", "structure": {"cell": {"a": 7.111, "b": 4.046, "c": 7.125, "beta": 109.13}, "sites": [["Sc", "2m", 0.2145, 0, 0.7153], ["Sc", "2n", 0.2266, 0.5, 0.2709], ["Bi", "1a", 0, 0, 0], ["P", "1f", 0, 0.5, 0.5], ["Te", "1e", 0.5, 0.5, 0], ["Te", "1g", 0.5, 0, 0.5]], "relaxed_in": "r²SCAN", "starting_structure": "a calculated one from the Alexandria database"}, "values": {"sites": {"Sc1": {"Vzz_1e21_V_per_m2": -0.18, "asymmetry": 0.38, "isotope": "45Sc", "quadrupole_coupling_size_MHz": 0.977, "highest_NQR_line_MHz": 0.206}, "Sc2": {"Vzz_1e21_V_per_m2": 0.35, "asymmetry": 0.01, "isotope": "45Sc", "quadrupole_coupling_size_MHz": 1.85, "highest_NQR_line_MHz": 0.397}, "Bi": {"Vzz_1e21_V_per_m2": -1.68, "asymmetry": 0.21, "Vzz_axis": "at 65° to its shortest bond (to Sc)", "isotope": "209Bi", "quadrupole_coupling_size_MHz": 17.1, "highest_NQR_line_MHz": 2.84}, "P": {"Vzz_1e21_V_per_m2": -0.57, "asymmetry": 0.33}, "Te1": {"Vzz_1e21_V_per_m2": -4.5, "asymmetry": 0.46}, "Te2": {"Vzz_1e21_V_per_m2": -4.28, "asymmetry": 0.72}}}, "ground_state": {"method": "r²SCAN", "program": "dft", "energy_above_hull_meV_per_atom": 71, "magnetic_order": "none"}, "notes_on_the_results": {"notes": ["At Bi, a coarser mesh of k-points changes the gradient by 12%.", "By Löwdin's projections, Bi's p orbital along the axis of Vzz holds 1.35 electrons, and the two across it 1.35 each on average. These counts move charge from anions to cations, so they compare only between sites with like neighbours, and to about 0.03 electron. In our tests an imbalance of under 0.2 electron followed the gradient poorly.", "At Sc1, Sc2, P, Te1 and Te2, a coarser mesh of k-points may change the gradient by up to a quarter, or by 0.04 × 10²¹ V/m² where it is small."]}, "run_times": {"this_property": ["r²SCAN single point with electric field gradients, 2 runs (8 atoms, 800 eV cutoff): 60 s (960 k-points) and 74 s (1,920 k-points) on 16 vCPUs.", "r²SCAN single point (8 atoms, 432 k-points): 15 s on 16 vCPUs (AMD EPYC).", "Together these used 40 vCPU-minutes."]}}